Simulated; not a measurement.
{"formula": "HfSe3", "space_group": "P2_1/m", "property": "Seebeck coefficient against doping and temperature", "of": {"carriers": "holes"}, "method": {"name": "Boltzmann equation at a constant relaxation time, on HSE06's bands with spin–orbit coupling, as our own script fitted them to its levels and r²SCAN's", "program": "The DFT code and BoltzTraP2 26.3.1", "known_error": "In our tests on 16 doped crystals with gaps under 1 eV in r²SCAN, it missed 66 measured coefficients by 20 μV/K in the median, and nine in ten by under 70. Our checks add no k-points between the lines that a note describes, so a value can occasionally be off by several times what they show, above all where many bands cross near an edge, as in a supercell."}, "notes": ["Each mass is that of one parabolic band with as many holes and the same conductivity or Seebeck coefficient. Those are of the holes alone, and count the undoped crystal's own among them.", "While one sign of carrier conducts, the coefficient depends on how the relaxation time changes with energy, and not on its length. The second set of values has scattering in proportion to the density of states, which in doped crystals missed measurements by more, nearly always falling short, and sometimes had the wrong sign.", "The highest power factor is sought among the dopings of 10¹⁷ to 10²¹ per cm³ that give the coefficient the carriers' own sign, and leave the Fermi level within 0.5 eV of the gap.", "Doping only moves the Fermi level in the static crystal's bands, which is crude at 10²¹ per cm³. Phonon drag and polarons are left out, and whether the crystal can be so doped or so heated isn't calculated.", "The remaining notes are on the crystal's structure and ground state.", "With spin–orbit coupling a gap in r²SCAN+rVV10 is usually too narrow, so it needn't be nearer the real one than the gap without."], "caution": "Some of these results are doubtful; see the notes after them.", "structure": {"cell": {"a": 5.404, "b": 3.726, "c": 9.463, "beta": 97.66}, "sites": [["Hf", "2e", 0.2139, 0.25, 0.3435], ["Se", "2e", 0.047, 0.25, 0.8259], ["Se", "2e", 0.6118, 0.25, 0.8307], ["Se", "2e", 0.7372, 0.25, 0.4469]], "relaxed_in": "r²SCAN+rVV10", "starting_structure": "a calculated one from the Materials Project"}, "values": {"net_doping_per_cm3": [1e+18, 1e+19, 1e+20, 1e+21], "seebeck_coefficient_microvolt_per_K": {"300 K": [478, 285, 120, 38], "600 K": [570, 381, 195, 72], "900 K": [-74, 400, 250, 102]}, "seebeck_coefficient_with_scattering_by_density_of_states_microvolt_per_K": {"300 K": [404, 213, 73, 14], "600 K": [508, 316, 140, 32], "900 K": [33, 350, 188, 51]}, "seebeck_coefficient_by_axis_microvolt_per_K": {"best conducting": {"300 K": [485, 291, 125, 35], "600 K": [583, 386, 198, 71], "900 K": [-500, 442, 252, 104]}, "second": {"300 K": [460, 267, 102, 47], "600 K": [523, 364, 182, 74], "900 K": [561, 250, 238, 93]}, "third": {"300 K": [474, 282, 122, 34], "600 K": [574, 381, 196, 70], "900 K": [296, 429, 252, 111]}}, "conductivity_over_relaxation_time_1e18_per_ohm_m_s": {"300 K": [0.049, 0.48, 4.1, 26], "600 K": [0.039, 0.39, 3.6, 26], "900 K": [0.12, 0.35, 3.2, 26]}, "conductivity_over_relaxation_time_by_axis_1e18_per_ohm_m_s": {"best conducting": {"300 K": [0.11, 1.0, 9.3, 61], "600 K": [0.088, 0.88, 8.3, 61], "900 K": [0.22, 0.79, 7.5, 60]}, "second": {"300 K": [0.036, 0.34, 2.6, 15], "600 K": [0.025, 0.24, 2.1, 15], "900 K": [0.14, 0.23, 1.8, 14]}, "third": {"300 K": [0.006, 0.058, 0.48, 3.2], "600 K": [0.0047, 0.047, 0.43, 3.1], "900 K": [0.0096, 0.041, 0.39, 3.1]}}, "undoped_seebeck_coefficient_microvolt_per_K": {"600 K": -333, "900 K": -288}, "undoped_seebeck_coefficient_with_scattering_by_density_of_states_microvolt_per_K": {"600 K": null, "900 K": -173}, "undoped_seebeck_coefficient_by_axis_microvolt_per_K": {"best conducting": {"600 K": -735, "900 K": -571}, "second": {"600 K": 761, "900 K": 559}, "third": {"600 K": 50, "900 K": 114}}, "undoped_conductivity_over_relaxation_time_1e18_per_ohm_m_s": {"600 K": 0.0059, "900 K": 0.14}, "undoped_conductivity_over_relaxation_time_by_axis_1e18_per_ohm_m_s": {"best conducting": {"600 K": 0.013, "900 K": 0.3}, "second": {"600 K": 0.0045, "900 K": 0.097}, "third": {"600 K": 0.00044, "900 K": 0.0083}}, "undoped_carriers_of_each_sign_per_cm3": {"600 K": 4.9e+16, "900 K": 1.2e+18}, "fermi_level_below_the_valence_band_top_eV": {"300 K": [-0.08, -0.01, 0.07, 0.3], "600 K": [-0.22, -0.1, 0.04, 0.29], "900 K": [-0.34, -0.2, -0.01, 0.28]}, "conductivity_mass_in_electron_masses": {"300 K": [0.58, 0.59, 0.68, 1.1], "600 K": [0.72, 0.73, 0.78, 1.1], "900 K": [0.83, 0.84, 0.87, 1.1]}, "seebeck_mass_in_electron_masses": {"300 K": [0.89, 0.9, 0.97, 1.3], "600 K": [0.97, 0.97, 0.99, 1.2], "900 K": [1.0, 1.0, 1.1, 1.2]}, "highest_power_factor_over_relaxation_time_1e10_W_per_m_K2_s": {"300 K": 6.1, "600 K": 14, "900 K": 27}, "doping_at_that_power_factor_per_cm3": {"300 K": 7e+19, "600 K": 2e+20, "900 K": 9e+20}, "seebeck_coefficient_at_that_power_factor_microvolt_per_K": {"300 K": 144, "600 K": 149, "900 K": 108}, "gap_of_these_bands_eV": 0.79}, "ground_state": {"method": "r²SCAN+rVV10", "program": "dft", "energy_above_hull_meV_per_atom": 0, "magnetic_order": "none"}, "notes_on_the_results": {"notes": ["The bands are r²SCAN's, corrected by a fit to HSE06's own levels at 50 k-points. Near the edges the fit misses a point that is left out of it by about 4 meV, on average.", "The bands have a gap of 0.79 eV, against a gap of 0.42 eV in r²SCAN with spin–orbit coupling. HSE06 was made self-consistent on a thin k-mesh, which can widen a narrow gap by about 0.05 eV.", "Within 0.3 eV of their top, the valence bands have maxima at Γ (one valley) and at Γ (one valley, 0.25 eV lower).", "The sums count the calculated bands' states within 1.2 eV of the band edges, with BoltzTraP2's limit on the Fermi function's argument (fd._FD_XMAX) set to 60. For the second set, our script finds the mean squared velocity at each energy in bins of 0.005 meV, on up to eight randomly shifted k-meshes.", "BoltzTraP2 interpolated the bands from 1,219 k-points that symmetry leaves distinct, and misses further points near the edges by about 1 meV. The crystal's lattice planes lie up to 9.4 Å apart, so each k-point near a band edge was put on a line of 12 across the zone, at right angles to those planes. As a check, the sums were repeated with lines of half as many, and with a Fourier series that is smoother from one line to the next, each time with other random shifts. That changes the given tables of Seebeck coefficients and conductivities by 5% or less, with a coefficient's size taken as at least 86 μV/K and at most 500. Any that it changes by over 5%, or doesn't give, is null, as is an axis's coefficient wherever its conductivity is. So is any mass or power factor that rests on one, or itself changes by over 10%, or whose best doping isn't settled.", "The undoped crystal's own electrons and holes change the coefficient by 10 μV/K or more up to 10¹⁹ per cm³ at 900 K, and the second set's often at heavier doping and lower temperature too. Those values, of which some even have their sign reversed, hang on the gap, and on giving electrons and holes the same relaxation time.", "The undoped values hang on the gap, and the coefficient above all on the assumption that electrons and holes have the same relaxation time. At 600 K they hold only for a perfect crystal, since a real one's defects can outnumber so few carriers. At 300 K so few carriers cross the gap that they aren't given.", "The values without an axis are for grains of all orientations side by side. In so low a symmetry the axes are the conductivity's principal ones, which are found anew at each doping and temperature. It can conduct under 5% as well along the third as it does at best, so the coefficient there is of little use, and a few carriers of the other sign can set it.", "The remaining notes are on the crystal's structure and ground state.", "At its size, the gap in r²SCAN+rVV10 is typically 20 to 40% too narrow, by our tests, and can be under half the real one."]}, "run_times": {"this_property": ["r²SCAN single point, 2 runs (8 atoms): 6 s (48 k-points) and 12 s (210 k-points) on 4 vCPUs (AMD EPYC).", "r²SCAN single point with band energies (8 atoms, 126 k-points, bands at 191 k-points): 15 s on 16 vCPUs (Intel Xeon).", "r²SCAN single point with band energies, 2 runs (8 atoms, 126 k-points): 10 s (bands at 19 k-points) and 12 s (bands at 24 k-points) on 4 vCPUs (AMD EPYC).", "r²SCAN+SOC single point with band energies, 17 runs (8 atoms, 120 k-points): from 47 s (bands at 64 k-points) to 2.9 min (bands at 87 k-points) on 16 vCPUs, summing to 31 min.", "Gaussian-process model of a hybrid's correction to the bands, 4 runs: 2 s each on 4 vCPUs (Intel Xeon), summing to 8 s.", "HSE06+SOC single point with band energies, 3 runs (8 atoms, 18 k-points, light settings): from 4.5 min to 11 min (both of those: bands at 12 k-points) on 16 vCPUs (AMD EPYC), summing to 21 min.", "BoltzTraP2, band interpolation and Boltzmann transport, 3 runs (8 atoms, 9 bands): from 31 s to 75 s (both of those: 1,219 irreducible k-points) on 4 vCPUs (AMD EPYC), summing to 2.7 min.", "BoltzTraP2, band interpolation and search for valleys (8 atoms, 9 bands, 633 irreducible k-points): 25 s on 4 vCPUs (AMD EPYC).", "Together these used 14 vCPU-hours."]}}